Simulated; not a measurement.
{"what": "The passage of one Ti atom through monolayer 1T-PtSe₂ with one Se vacancy in the upper face.", "series": ["Metals through monolayer 1T-PtSe₂ with one Se vacancy in the upper face (the metal changes)", "Ti through openings in monolayer 1T-PtSe₂ (the opening changes)", "Ti through sheets with one chalcogen vacancy in the upper face (the sheet changes)"], "method": "Plane-wave PAW DFT in our DFT code, with a smooth cutoff about 570 eV, Gaussian smearing of 0.01 eV, a dipole correction and a search for lower electronic states at each minimum and top. Structures, and every value that names no other method, are from r²SCAN+rVV10 on Γ alone, at its own lattice constant. The values of HSE06+rVV10, rev-vdW-DF2, RPBE are single points at those structures, and not their own minima or saddles. HSE06's rVV10 has our DFT code's own fitted damping. RPBE has no dispersion. Each value under energies includes the change that r²SCAN+rVV10 gave on a Γ-centred 3×3 k-mesh. The periodic cell is neutral, with one guest, and the sheet free-standing, with no substrate, metal film or field. Energies are static, with no zero-point or thermal terms, and with collinear spin and no spin–orbit coupling.", "search": "The learned potential PET-MAD-S 1.6 proposed the structures: it dropped the atom on up to ten spots of each face (or of one, where they're alike) and put it at 16 random places in the sheet, all within 2.7 Å of the defect's middle, and relaxed 15 ways through, of which 1 had its minima relaxed in DFT. The minima and tops given here were then relaxed in r²SCAN+rVV10, with every atom free and the cell fixed, the tops by a climbing elastic band. The atom was also dropped into the widest channel in r²SCAN+rVV10 itself. The path is the lowest over all those hops, which may be joined through copies by symmetry. Hops that looked far lower than the highest weren't climbed. No path was tried on which the atom stays behind in place of one of the sheet's, so a lower route may exist.", "lab_check": "The barriers are unchecked, as we found no measured one for a metal's passage through a known opening. Against related measurements, mostly on supported sheets or bulk crystals, r²SCAN+rVV10 missed two of our marks. Taking a top under the free atom's energy plus 0.3 eV as passable, it gave 4 of 5 reported outcomes (3 of them inferred with DFT's help), but not the only one that was blocked, Au at bilayer silica. For K on graphene it gave a binding 46% (0.46 eV) stronger, and a height just over 7% lower, than those on graphite, against marks of 25% and 7%. It met our marks on 6 bond lengths in graphene's holes (1.2% off on average; 4 are EXAFS fits of N-doped carbon powders) and on adatoms' sites and magnetism (5 of 6 right, but not Co's site).", "known_errors": "The search can miss a lower path or minimum. A second one, with other random starts and twice the effort, moved 5 of 58 random cases' barriers by over 0.1 eV: one down by 0.4 eV (53%), and four up by 8 to 14%. Another learned potential led DFT to a barrier over 0.1 eV lower in 2 of 27 (by 4 to 5%), and to such a deeper minimum in 1 of 28 (by 7% of its binding). Cells about twice as large moved 10 barriers by 0.05 eV on average (1.5% of their mean, but 45% of the smallest), and their binding energies by up to 7%, though the cases that depend most on the k-mesh weren't among them. In 4 cases VASP, on the same structures, differed by up to 0.02 eV in the barrier (at most 8%) and up to 0.13 eV in the binding energy (29% of that one).", "definitions": "A minimum counts if the guest has pulled none of the sheet's atoms from its place and lies within 3.5 Å of the defect's axis, or else only where no other was found. A landing is the lowest such one that an atom dropped from that side relaxed into, which can lie within the sheet, or at which the proposed paths stopped at over 1.8 Å from the middle on that side, if the way from there has the same top. A barrier is the path's top over that landing, so it leaves out the energy to get away again afterwards. The binding energy is the free atom's and the empty sheet's, less that of the deepest minimum that counts, which needn't lie on the path. A height is over the sheet's middle plane, as that lies about the atom. The solid metal is hcp Ti.", "empty_sheet": {"cell": "Pt16Se31", "unstrained_lattice_constant_A": 3.684, "faces_are_alike": false, "widest_straight_channel_radius_to_the_nuclei_A": 2.09, "cell_moment_muB": {"r²SCAN+rVV10": 0.0, "HSE06+rVV10": 0.0, "rev-vdW-DF2": 0.0, "RPBE": 0.0}, "highest_filled_and_lowest_empty_level_from_the_upper_vacuum_eV": {"r²SCAN+rVV10": [-5.75, -4.65], "HSE06+rVV10": [-5.93, -4.52]}, "about": "This is the lowest form that was found from starts near the plain cut. One whose atoms have hopped to other sites could be lower.", "largest_move_as_the_opening_relaxed_A": 0.09}, "free_atom_moment_muB": {"r²SCAN+rVV10": 4.0, "HSE06+rVV10": 2.0, "rev-vdW-DF2": 3.47, "RPBE": 3.67}, "energies": {"barrier_from_above_eV": {"r²SCAN+rVV10": 3.01, "HSE06+rVV10": 3.0, "rev-vdW-DF2": 2.76, "RPBE": 2.66}, "barrier_from_below_eV": {"r²SCAN+rVV10": 0.26, "HSE06+rVV10": 0.41, "rev-vdW-DF2": 0.17, "RPBE": 0.26}, "binding_energy_eV": {"r²SCAN+rVV10": 6.21, "HSE06+rVV10": 5.96, "rev-vdW-DF2": 6.36, "RPBE": 5.5}, "top_over_the_free_atom_eV": {"r²SCAN+rVV10": -3.2, "HSE06+rVV10": -2.96, "rev-vdW-DF2": -3.6, "RPBE": -2.84}, "deepest_minimum_over_the_solid_metal_eV": {"r²SCAN+rVV10": -1.33}, "top_over_the_solid_metal_eV": {"r²SCAN+rVV10": 1.67}}, "agreement": {"barrier_from_above": "The 4 functionals span 0.35 eV (12% of r²SCAN+rVV10's value), and agree on the sign.", "binding_energy": "The 4 functionals span 0.86 eV (14% of r²SCAN+rVV10's value), and agree on the sign.", "top_over_the_free_atom": "The 4 functionals span 0.76 eV (24% of r²SCAN+rVV10's value), and agree on the sign."}, "rates": {"about": "log₁₀ of the passages a second of an atom at the upper landing, by Arrhenius's law with an assumed, and not calculated, attempt frequency of 10¹³ per second. It leaves out getting away on the far side, and the atom's leaving by easier ways.", "at_100_C": {"r²SCAN+rVV10": -27.7, "HSE06+rVV10": -27.5, "rev-vdW-DF2": -24.3, "RPBE": -22.9, "spread_in_decades": 4.7}, "at_400_C": {"r²SCAN+rVV10": -9.5, "HSE06+rVV10": -9.5, "rev-vdW-DF2": -7.7, "RPBE": -6.9, "spread_in_decades": 2.6}}, "landing_from_above": {"height_A": 1.08, "nearest_neighbours_A": {"Pt": [2.41, 2.41, 2.41]}, "guest_hirshfeld_moment_muB": 0.0, "guest_bader_charge_e": 1.52, "largest_move_of_a_sheet_atom_A": 0.21, "cell_moment_muB": {"r²SCAN+rVV10": 0.0, "HSE06+rVV10": 0.0, "rev-vdW-DF2": 0.0, "RPBE": 0.0}, "highest_filled_and_lowest_empty_level_from_the_upper_vacuum_eV": {"r²SCAN+rVV10": [-5.56, -4.3], "HSE06+rVV10": [-5.81, -4.03]}}, "landing_from_below": {"height_A": -2.06, "nearest_neighbours_A": {"Se": [2.37, 2.37, 2.37], "Pt": [2.9, 2.9, 2.9]}, "guest_hirshfeld_moment_muB": 1.16, "guest_bader_charge_e": 1.36, "largest_move_of_a_sheet_atom_A": 0.29, "cell_moment_muB": {"r²SCAN+rVV10": 4.0, "HSE06+rVV10": 4.0, "rev-vdW-DF2": 2.0, "RPBE": 2.0}, "highest_filled_and_lowest_empty_level_from_the_upper_vacuum_eV": {"r²SCAN+rVV10": [-5.02, -4.75], "HSE06+rVV10": [-5.2, -4.61]}}, "top_of_the_path": {"height_A": -1.46, "nearest_neighbours_A": {"Se": [2.36, 2.38, 2.38], "Pt": [2.6, 2.62, 2.62]}, "guest_hirshfeld_moment_muB": 0.84, "guest_bader_charge_e": 1.45, "largest_move_of_a_sheet_atom_A": 0.39, "cell_moment_muB": {"r²SCAN+rVV10": 0.0, "HSE06+rVV10": 0.0, "rev-vdW-DF2": 0.0, "RPBE": 0.0}, "highest_filled_and_lowest_empty_level_from_the_upper_vacuum_eV": {"r²SCAN+rVV10": [-4.91, -4.65], "HSE06+rVV10": [-5.07, -4.53]}, "energy_of_bending_the_sheet_alone_eV": 1.62}, "lower_minimum_with_an_atom_of_the_sheet_out_of_its_place": {"under_the_deepest_that_counts_eV": 0.97, "height_A": -0.21, "from_the_axis_A": 2.34, "nearest_neighbours_A": {"Pt": [2.39], "Se": [2.53, 2.55, 2.58, 2.61, 2.67]}, "sheet_bonds_opened": ["Pt–Se from 2.47 to 3.36 Å", "Pt–Se from 2.50 to 3.38 Å", "Pt–Se from 2.52 to 4.94 Å", "Pt–Se from 2.47 to 3.33 Å", "Pt–Se from 2.50 to 3.42 Å"], "sheet_bonds_made": ["Pt–Pt from 3.62 to 2.60 Å", "Pt–Pt from 3.62 to 2.59 Å"]}, "path": {"about": "From above to below, in r²SCAN+rVV10, without the finer mesh. Energies count from the landing from above, and the images' include the smearing's entropy.", "steps": [{"minimum_eV": 0.0, "height_A": 1.08, "nearest_neighbours_A": {"Pt": [2.41, 2.41, 2.41]}}, {"hop": "climbed", "top_eV": 2.98, "images_height_A": [1.08, 0.78, -0.01, -0.68, -1.46, -2.06], "images_eV": [0.0, 0.32, 1.39, 1.95, 2.98, 2.64], "images_cell_moment_muB": [0.0, 0.0, 0.0, 0.0, 0.0, 4.0]}, {"minimum_eV": 2.64, "height_A": -2.06, "nearest_neighbours_A": {"Se": [2.37, 2.37, 2.37], "Pt": [2.9, 2.9, 2.9]}}], "crosses_this_far_from_the_axis_A": 0.0}, "structures": {"about": "Cartesian positions in Å, from r²SCAN+rVV10, of the guest and of 24 of the sheet's atoms about its way.", "cell": [[14.737, 0.0, 0.0], [-7.368, 12.763, 0.0], [0.0, 0.0, 17.0]], "empty": ["Pt -1.81 1.04 -0.08", "Se -1.84 -1.06 -1.37", "Pt -3.67 4.24 0.03", "Se -1.80 3.12 1.31", "Se -3.71 2.14 -1.32", "Pt 1.83 -5.30 0.03", "Pt 0.00 -2.09 -0.08", "Se 1.81 -3.12 1.31", "Se 0.00 -4.29 -1.31", "Pt 1.81 1.04 -0.08", "Se 3.61 0.00 1.31", "Se 1.84 -1.06 -1.37", "Pt 0.00 4.24 -0.02", "Se 1.80 3.13 1.31", "Se 0.00 2.12 -1.37", "Pt 3.67 -2.12 -0.02", "Pt 5.50 1.06 0.03", "Pt 3.67 4.24 0.03", "Se 3.71 2.14 -1.32", "Pt -5.50 1.06 0.03", "Se -3.61 0.00 1.31", "Pt -1.83 -5.30 0.03", "Pt -3.67 -2.12 -0.02", "Se -1.81 -3.12 1.31"], "landing_from_above": ["Ti 0.00 0.00 1.03", "Pt -1.85 1.07 -0.09", "Se -1.85 -1.07 -1.38", "Pt -3.69 4.25 0.03", "Se -1.81 3.14 1.31", "Se -3.86 2.23 -1.42", "Pt 1.84 -5.32 0.03", "Pt 0.00 -2.13 -0.09", "Se 1.81 -3.14 1.31", "Se 0.00 -4.46 -1.42", "Pt 1.85 1.07 -0.09", "Se 3.62 0.00 1.31", "Se 1.85 -1.07 -1.39", "Pt 0.00 4.25 -0.01", "Se 1.81 3.14 1.31", "Se 0.00 2.14 -1.38", "Pt 3.68 -2.13 -0.01", "Pt 5.53 1.07 0.03", "Pt 3.69 4.25 0.04", "Se 3.86 2.23 -1.42", "Pt -5.53 1.07 0.03", "Se -3.63 0.00 1.31", "Pt -1.84 -5.32 0.04", "Pt -3.68 -2.13 -0.01", "Se -1.81 -3.14 1.31"], "landing_from_below": ["Ti 0.00 -0.01 -2.22", "Pt -1.84 1.06 -0.25", "Se -1.96 -1.14 -1.53", "Pt -3.69 4.24 0.04", "Se -1.84 3.04 1.26", "Se -3.92 2.27 -1.46", "Pt 1.83 -5.32 0.04", "Pt 0.00 -2.13 -0.24", "Se 1.72 -3.11 1.26", "Se 0.00 -4.54 -1.46", "Pt 1.84 1.06 -0.25", "Se 3.55 0.07 1.26", "Se 1.96 -1.15 -1.53", "Pt 0.00 4.28 0.09", "Se 1.84 3.04 1.26", "Se 0.00 2.26 -1.53", "Pt 3.71 -2.14 0.08", "Pt 5.52 1.07 0.04", "Pt 3.69 4.24 0.04", "Se 3.92 2.27 -1.46", "Pt -5.52 1.07 0.04", "Se -3.55 0.07 1.26", "Pt -1.83 -5.32 0.04", "Pt -3.71 -2.14 0.07", "Se -1.72 -3.11 1.26"], "top_of_the_path": ["Ti 0.00 -0.01 -1.67", "Pt -1.90 1.12 -0.27", "Se -2.05 -1.20 -1.62", "Pt -3.69 4.25 0.06", "Se -1.83 3.05 1.27", "Se -3.94 2.28 -1.45", "Pt 1.84 -5.33 0.04", "Pt 0.01 -2.25 -0.31", "Se 1.72 -3.12 1.23", "Se 0.00 -4.62 -1.50", "Pt 1.90 1.11 -0.28", "Se 3.55 0.07 1.24", "Se 2.05 -1.22 -1.63", "Pt 0.00 4.29 0.12", "Se 1.82 3.04 1.27", "Se -0.01 2.35 -1.64", "Pt 3.70 -2.13 0.07", "Pt 5.53 1.08 0.04", "Pt 3.69 4.25 0.06", "Se 3.95 2.28 -1.46", "Pt -5.53 1.08 0.05", "Se -3.55 0.07 1.24", "Pt -1.84 -5.33 0.04", "Pt -3.70 -2.13 0.05", "Se -1.72 -3.12 1.23"]}, "run_times": ["relaxation with r²SCAN+rVV10 in our DFT code (3 atoms): 9 s on 8 vCPUs (AMD EPYC).", "starting structures, relaxed by the learned potential PET-MAD-S 1.6 (47 atoms): 26 s on 4 vCPUs (AMD EPYC).", "r²SCAN+rVV10 relaxations in our DFT code, with searches for lower electronic states, 21 runs (47 to 48 atoms): 102 to 1,173 s each on 16 vCPUs (AMD EPYC, Intel Xeon).", "a search for resting places and paths, by the learned potential PET-MAD-S 1.6 (48 atoms): 528 s on 8 vCPUs (AMD EPYC).", "r²SCAN+rVV10 climbing elastic band in our DFT code, with a search for lower electronic states at its top (48 atoms): 2,149 s on 16 vCPUs (AMD EPYC).", "single points in our DFT code, with searches for lower electronic states, by r²SCAN+rVV10, rev-vdW-DF2, RPBE, 5 runs (1 to 48 atoms): 329 to 1,972 s each on 16 vCPUs (AMD EPYC).", "HSE06+rVV10 single point in our DFT code, started from r²SCAN+rVV10's, with searches for lower electronic states, 5 runs (1 to 48 atoms): 21 to 51 s each on one H200.", "single points in our DFT code, with searches for lower electronic states, by r²SCAN+rVV10 (47 atoms): 512 s on 16 vCPUs (Intel Xeon).", "r²SCAN+rVV10 single points of the free atom in our DFT code, from 2 starts of its spin, with searches for lower electronic states (1 atoms): 139 s on 8 vCPUs (AMD EPYC).", "rev-vdW-DF2 single points of the free atom in our DFT code, from 2 starts of its spin, with searches for lower electronic states (1 atoms): 98 s on 8 vCPUs (AMD EPYC).", "RPBE single points of the free atom in our DFT code, from 2 starts of its spin, with searches for lower electronic states (1 atoms): 67 s on 8 vCPUs (AMD EPYC).", "HSE06+rVV10 single points of the free atom in our DFT code, from 2 starts of its spin, with searches for lower electronic states (1 atoms): 288 s on 8 vCPUs (AMD EPYC).", "r²SCAN+rVV10 relaxation of the solid metal in our DFT code (2 atoms): 13 s on 8 vCPUs (AMD EPYC)."]}